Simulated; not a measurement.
{"formula": "Zn(O2)Cl2", "space_group": "P-1", "property": "refractive index and optical absorption", "method": {"name": "r²SCAN+rVV10 by independent particles, moved to HSE06's gap, without excitons, local fields, phonons or spin–orbit coupling", "program": "dft", "known_error": "We have no test on magnets, and in our tests on 54 other crystals with direct gaps over 1.2 eV, it missed the refractive index measured below the gap by 3% on average."}, "notes": ["In a magnet one shift for all transitions is crude, and those within an ion's own shell, which colour many such crystals, are missing. Local fields would lower the index and the absorption most for light polarised perpendicular to its layers. In our tests on four layered semiconductors, that index less the one within the layers was 0.2 to 0.6 too high, so a large birefringence may be half the real one, and a small one many times too small or of the wrong sign.", "Local fields, which are strong in an O–O pair, would lower the index most along its bond, and can halve the birefringence.", "The onsets share the error of HSE06's gap. We have no test on such magnets, and in our tests on 44 magnetic insulators of 3d metals HSE06 missed the measured gap by 0.7 eV on average.", "The remaining notes are on the crystal's structure and ground state.", "Where the moments lie on non-metals, the gap in r²SCAN+rVV10 can be far narrower than a hybrid functional's.", "r²SCAN+rVV10 can choose the wrong magnetic order, or give one to a crystal that really has none."], "values": {"refractive_index_at_long_wavelengths": 1.67, "electronic_permittivity": 2.8, "refractive_index_at_589_nm": 1.69, "refractive_index_at_589_nm_by_polarisation": {"at 41° from c": 1.65, "at 18° from a": 1.67, "at 50° from c": 1.76}, "birefringence_at_long_wavelengths": 0.105, "birefringence_at_589_nm": 0.109, "abbe_number": 50, "onset_of_direct_absorption_at_1_per_μm_eV": 5.02, "onset_above_band_gap_eV": 0.09, "onset_of_direct_absorption_at_10_per_μm_eV": 5.13, "direct_absorption_at_589_nm_per_μm": 0, "efficiency_of_an_ideal_solar_cell_0.5_μm_thick_by_direct_absorption_percent": 0.0}, "structure": {"cell": {"a": 3.519, "b": 3.528, "c": 9.017, "alpha": 92.68, "beta": 91.81, "gamma": 119.64}, "sites": [["Zn", "1a", 0, 0, 0], ["Cl", "2i", 0.3615, 0.6994, 0.1518], ["O", "2i", 0.089, 0.1163, 0.4506]], "relaxed_in": "r²SCAN+rVV10", "starting_structure": "a calculated one from the Alexandria database"}, "ground_state": {"method": "r²SCAN+rVV10", "program": "dft", "energy_above_hull_meV_per_atom": 16, "magnetic_order": "antiferromagnetic"}, "notes_on_the_results": {"notes": ["Every transition is moved up by 1.86 eV, which makes the least direct gap 4.99 eV, as in HSE06. The band gap in HSE06 is 4.93 eV, and without phonons nothing is absorbed between the two.", "The transition across r²SCAN+rVV10's least direct gap is weak: its Kane energy 2|p|²/m is 0.02 eV, as a mean over polarisations. No transition at that point up to 3.0 eV higher has a mean Kane energy of 1 eV.", "Some polarisation reaches 1 per μm at 4.99 eV, and at 5.15 eV all of them do, a spread of 0.16 eV. The first polarisation lies at 41° from a and the last nearly perpendicular to the ab plane, 77° apart.", "Up to 12 eV, the mean ε₂, smoothed by 0.1 eV, has 6 peaks, of which the lowest in energy and the most prominent are 0.61 at 5.2 eV, 5.4 at 9.1 eV, 5.1 at 9.7 eV and 5.4 at 10.3 eV.", "The remaining notes are on the crystal's structure and ground state.", "The crystal's relaxation began in space group C2/m with 5 atoms in the primitive cell, and didn't keep that symmetry."]}, "run_times": {"this_property": ["HSE06 single point with band energies (10 atoms, 30 k-points, bands at 8 k-points, spin-polarised): 12 s on 16 vCPUs (Intel Xeon).", "r²SCAN+rVV10 single point with independent-particle optics (10 atoms, 192 k-points, 48-point k-mesh for the optics, 77 bands, k·p interpolation between the k-points, spin-polarised): 20 s on 16 vCPUs (Intel Xeon).", "r²SCAN+rVV10 single point with independent-particle optics (10 atoms, 192 k-points, 1 k-point for the optics, 19 empty bands, spin-polarised): 30 s on 16 vCPUs (Intel Xeon).", "Together these used 17 vCPU-minutes."]}}